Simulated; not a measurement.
{"formula": "W3.75Nb1.25Si3", "space_group": "I4/mcm", "property": "random alloy", "of": {"alloy": "(W1-xNbx)5Si3", "x": 0.25}, "method": {"name": "r²SCAN on a special quasirandom cell of 64 atoms, at 0 K and without the entropy of mixing", "program": "The DFT code, and icet 4.0 for the arrangement", "known_error": "We have no test on such alloys, and in our tests on eight alloys of two metals, the mixing energy missed the measured or fitted one by 17 meV per atom on average, and by 48 in Cu–Au."}, "notes": ["Neither end member was found to have moments, and the cell was calculated without spin.", "Nb is spread evenly over 2 kinds of site, though real atoms may prefer one.", "The formation energy is relative to bcc W, bcc Nb and diamond Si."], "values": {"mixing_energy_meV_per_atom": -10.8, "interaction_parameter_eV_per_shared_site": -0.093, "formation_energy_eV_per_atom": -0.302, "density_g_per_cm3": 12.6, "volume_Å3_per_atom": 14.66, "volume_above_vegards_law_percent": -0.2}, "structure": {"cell": {"a": 9.697, "c": 4.989}, "sites": [[{"W": 0.75, "Nb": 0.25}, "4b", 0, 0.5, 0.25], [{"W": 0.75, "Nb": 0.25}, "16k", 0.0757, 0.223, 0], ["Si", "4a", 0, 0, 0.25], ["Si", "8h", 0.1672, 0.6672, 0]], "relaxed_in": "r²SCAN", "starting_structure": "one between the relaxed W5Si3 and Nb5Si3, both begun in the structure of W5Si3, which is a calculated one from the Materials Project"}, "ground_state": {"method": "r²SCAN", "program": "dft", "energy_above_hull_meV_per_atom": 19}, "notes_on_the_results": {"notes": ["Among measured and predicted phases the hull is of Nb2W3Si3 (I4/m), W2Si (Fddd) and W3Si4 (I4/mmm), and lies 30 meV per atom below the end members in this structure, from which the mixing energy is taken.", "The mixing energy takes the end members on the cell's own k-points, and would be −10.8 meV per atom with them on their usual meshes. In our tests on small cells of metals, the k-points left errors of up to 4 meV per atom in the mixing energy.", "The structure is the supercell's average, in W5Si3's symmetry, and the atoms lie up to 0.07 Å from its sites. A learned potential took the relaxation's first steps, and DFT finished it."]}, "run_times": {"this_property": ["r²SCAN single point, 5 runs (16 atoms): from 12 s (45 k-points, spin-polarised) to 18 s (160 k-points, light settings) on 4 vCPUs, summing to 76 s.", "r²SCAN relaxation, 2 runs (16 atoms, 4 steps): 20 s (160 k-points) and 30 s (375 k-points) on 4 vCPUs (Intel Xeon 6975P-C).", "r²SCAN single point with band energies (16 atoms, 192 k-points, bands at 129 k-points): 23 s on 4 vCPUs (AMD EPYC 9R45).", "r²SCAN single point with density of states (16 atoms, 81 k-points, 648-point k-mesh for the density of states): 31 s on 4 vCPUs (Intel Xeon Platinum 8259CL).", "r²SCAN+SOC single point with density of states (16 atoms, 81 k-points, 648-point k-mesh for the density of states): 45 s on 4 vCPUs (AMD EPYC 9R45).", "The learned potential PET-MAD, first guess at the structure, which DFT may not use (16 atoms): 12 s on 4 vCPUs (AMD EPYC).", "r²SCAN single point, 5 runs (16 atoms): from 10 s (45 k-points, spin-polarised) to 22 s (160 k-points, spin-polarised, light settings) on 4 vCPUs (AMD EPYC), summing to 88 s.", "r²SCAN single point, 3 runs: from 39 s (16 atoms, 480 k-points) to 3.2 min (64 atoms, 120 k-points) on 16 vCPUs (AMD EPYC), summing to 4.6 min.", "r²SCAN relaxation, 2 runs: 10 s (16 atoms, 160 k-points, 5 steps) and 3.1 min (64 atoms, 48 k-points, 6 steps) on 16 vCPUs (AMD EPYC).", "r²SCAN single point with band energies (16 atoms, 160 k-points, bands at 129 k-points): 13 s on 16 vCPUs (AMD EPYC).", "The learned potential PET-MAD, relaxations of the shaken end members, with the choice of their supercell (64 atoms): 39 s on 4 vCPUs (AMD EPYC).", "icet and the learned potential PET-MAD, search for a special quasirandom structure, and its relaxation to start DFT from (64 atoms): 44 s on 4 vCPUs (AMD EPYC).", "Together these used 2.6 vCPU-hours.", "Of these, the runs added for a random alloy's supercell (methods run: r²SCAN, a learned potential) used 2.5 vCPU-hours.", "A calculation may also rest on runs that weren't added for it.", "Its runs, timed or not, include those on its pure end members."]}}